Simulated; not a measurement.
{"formula": "Rb2Sc2Sb2S", "space_group": "I4/mmm", "property": "Bader charges", "method": {"name": "r²SCAN+rVV10, with Bader's analysis of the density", "program": "our DFT code", "known_error": "In our tests on over 100 crystals, our DFT code's and VASP's mean charges of an element differed by 0.01 e in the median, and by about 0.3 e at most, in perchlorates, where our DFT code's match a calculation with all the electrons."}, "notes": ["A Bader charge is not an oxidation state: in a salt it's usually smaller, and in an alloy it also counts how the atoms share the space.", "Our own script averages the atoms' charges, and gives any maximum of the density on a bond between two like atoms of a non-metal or metalloid to those atoms.", "Electrons between the atoms, as in an electride, count as an atom's unless the density has a maximum there.", "The values leave out spin–orbit coupling."], "values": {"mean_charges_e": {"Rb": 0.73, "Sc": 1.64, "Sb": -1.64, "S": -1.47}, "mean_basin_volumes_Å3": {"Rb": 31.7, "Sc": 12.1, "Sb": 53.7, "S": 26.2}}, "structure": {"cell": {"a": 4.924, "c": 18.251}, "sites": [["Rb", "4e", 0, 0, 0.1815], ["Sc", "4c", 0, 0.5, 0], ["Sb", "4e", 0, 0, 0.3955], ["S", "2a", 0, 0, 0]], "relaxed_in": "r²SCAN+rVV10", "starting_structure": "a calculated one from the Alexandria database"}, "ground_state": {"method": "r²SCAN+rVV10", "program": "our DFT code", "energy_above_hull_meV_per_atom": 0, "magnetic_order": "none"}, "run_times": {"this_property": ["Our DFT code, r²SCAN+rVV10 single point with Bader charges (7 atoms, 392 k-points): 27 s on 4 vCPUs (Intel Xeon)."]}}